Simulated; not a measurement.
{"formula": "HoPtSb", "space_group": "F-43m", "property": "effective masses", "method": {"name": "r²SCAN without spin–orbit coupling or phonons, as the bare bands' conductivity masses, averaged over each edge's carriers at 300 K", "program": "Our DFT code and BoltzTraP2 26.3.1", "known_error": "We have no test with 4f electrons in the core, and in our tests on two lead chalcogenides, of whose gaps spin–orbit coupling takes much, masses without it were about four times the measured ones or more."}, "notes": ["The distance to the next band is the least at one k-point, among the states within 0.1 eV of the edge.", "A density-of-states mass gives the effective density of states at 300 K, and can lie under the conductivity mass where a band isn't parabolic.", "Real 4f levels, which are left out, can lie within the gap, and then take the place of a band edge.", "Spin–orbit coupling splits a degenerate valence top, and in our tests on nine cubic crystals made the holes' density-of-states mass 1.8 times lighter.", "The remaining notes are on the crystal's structure and ground state.", "Ho is calculated as trivalent, with its 4f electrons held in the core, so their moment and levels are left out. Its PAW file is pslibrary's, regenerated with an added f projector that was set by agreement with VASP.", "The ground state's band edges weren't searched for again with spin–orbit coupling, so its gap with that may be too wide. The ground state's two gaps alone don't show whether spin–orbit coupling has inverted the bands.", "With spin–orbit coupling a gap in r²SCAN is usually too narrow, unless the bands are inverted, so it needn't be nearer the real one than the gap without.", "The ground state's values with spin–orbit coupling are our DFT code's without it, plus the changes that VASP finds in r²SCAN, since our DFT code can't add it with our PAW files that hold 4f electrons in the core."], "caution": "Some of these results are doubtful; see the notes after them.", "values": {"electron_mass_mₑ": 0.066, "electron_density_of_states_mass_mₑ": 0.055, "effective_density_of_conduction_states_at_300_K_per_cm3": 3.2e+17, "conduction_bottom_at": "Γ", "distance_to_the_next_conduction_band_eV": 1.19, "hole_mass_mₑ": 0.23, "hole_density_of_states_mass_mₑ": 0.77, "effective_density_of_valence_states_at_300_K_per_cm3": 1.7e+19, "valence_top_at": "Γ", "distance_to_the_next_valence_band_eV": 0.0}, "structure": {"cell": {"a": 6.548}, "sites": [["Ho", "4a", 0, 0, 0], ["Pt", "4c", 0.25, 0.25, 0.25], ["Sb", "4b", 0.5, 0.5, 0.5]], "relaxed_in": "r²SCAN", "starting_structure": "a calculated one from the Materials Project"}, "ground_state": {"method": "r²SCAN", "program": "our DFT code", "energy_above_hull_meV_per_atom": 0, "magnetic_order_without_4f_moments": "none"}, "notes_on_the_results": {"notes": ["Spin–orbit coupling, which is left out, takes much of r²SCAN's gap, so the real masses may be far from these, and even several times lighter.", "Three bands meet at the valence top.", "Spin–orbit coupling, which is left out, may take much of so narrow a gap or invert it, which would make these masses false.", "The remaining notes are on the crystal's structure and ground state.", "Without spin–orbit coupling, a narrow gap in r²SCAN of a compound of Sb, Te, Hg or Tl can be too wide as well as too narrow."]}, "run_times": {"this_property": ["Our DFT code, r²SCAN single point with band energies, 6 runs (3 atoms, 7×7×7 k-mesh): from 5 s (bands at 85 k-points) to 10 s (bands at 320 k-points) on 4 vCPUs (AMD EPYC), summing to 45 s.", "BoltzTraP2, band interpolation and Boltzmann transport (3 atoms, 4 bands, 334 irreducible k-points): 21 s on 4 vCPUs (Intel Xeon).", "Together these used 4.4 vCPU-minutes."]}}